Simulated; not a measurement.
{"property": "hyperfine couplings of a paramagnetic defect, as ESR and ENDOR would see them", "host": "Hf₀.₅Zr₀.₅O₂ in hafnia's polar orthorhombic form, with Hf and Zr in alternate (001) planes", "formula": "HfZrO4", "defect": "Ga on a site of Hf next to N on a site of O", "symbol": "Ga_Hf–N_O", "charge": 3, "spin_S": "1/2", "lies_on": "site 1 of O's 4 kinds (1 Hf and 2 Zr at a mean 2.11 Å in the crystal)", "method": "Every coupling is calculated by DFT, and not measured, in the plane-wave PAW program VASP 6.6.1 (a patched build), with the tensors as in Szász, Hornos, Marsman and Gali (Phys. Rev. B 88, 075202). Each is under its method's name: the screened hybrid HSE06; DD-PBE0, an unscreened hybrid with a share of 1/ε∞ = 0.205 of exact exchange (with ε∞ from r²SCAN in our DFT code); the meta-GGA r²SCAN; or the GGA PBEsol. With less exact exchange a trapped carrier tends to spread further. The cell has 144 sites, on r²SCAN's lattice from our DFT code, with the Γ point alone, a cutoff of 405 eV and the PAW files Ga_d_GW, Hf_sv, N, O and Zr_sv_GW. The starting structure and the spin came from an earlier search over sites, shapes and spins, in r²SCAN and HSE06 in our DFT code. HSE06 relaxed it at that spin, aiming at forces under 0.05 eV/Å. Each method was then made self-consistent at that one structure and spin, from HSE06's orbitals. The contact term includes VASP's perturbative term for the core's polarisation at N and O, which VASP finds with a GGA's potential in every method. It leaves out the frozen core's polarisation at Ga, Hf and Zr. No quadrupole coupling is given for Hf, as the field gradient there depends too much on the PAW file or on spin–orbit coupling. The calculation is scalar-relativistic, with no spin–orbit coupling, and so has no g shift and no orbital term. It has no vibrations either. Nuclear spins, moments and abundances are from EasySpin's table, after Stone (IAEA INDC(NDS)-0658 and 0650).", "lab_check": "For nuclei other than transition-metal guests' own, the method passed its check against 73 measured couplings of 45 centres: HSE06's median error in a coupling's size was 7%, with 65 within 30%. DD-PBE0's was 7%, r²SCAN's 10% and PBEsol's 19%. HSE06's median error in 16 measured quadrupole couplings' sizes was 8%, and 58 of 71 centres had the point group of their source's model. Signs weren't checked, and many of the measured values were read from abstracts or from others' tables. Another 8 measured centres have no finished calculation.", "known_error": "In tests in HSE06 on a few centres, the largest coupling of the atom with the most spin changed by up to 7% in a cell twice as large (5 centres, in SiC, AlN, Si₃N₄ and HfO₂), by up to 3% with a higher cutoff and finer grids (9 centres), and by under 1% when relaxed further (10). In the first two of those tests, weaker couplings changed by up to 11% and 6%. All of those were at the Γ point. For five more centres in smaller cells of InGaZnO₄, In₂O₃ and ZnO, three of them at a mean-value point, the higher cutoff and finer grids changed none by over 4%. In narrower gaps the spin reaches further, and the errors are larger: for Se⁺ in Si, in PBEsol, 512 sites on a mesh changed the nearest Si's coupling by about 20%, and a weaker one by over a factor of two. Each PAW file was tested on a few small radicals or free ions, against all-electron X2C in PySCF in the same functional, with the coupling's operator by our own code. Each isotope below has VASP's error in a for the worst test with s-like spin, and for the worst with pure p or d spin, whose a comes from polarisation alone, where there was such a test. Those errors are percentages of the all-electron HSE06 value, and a positive one lies on the side away from zero. With p or d spin, much of r²SCAN's and PBEsol's difference from HSE06 in a is this error in the core's treatment, so b and the atoms' spins compare the functionals more fairly. The field gradients weren't tested in that way. Quadrupole couplings of B, Zn, Ga, Ge and In may be somewhat off. Searching 61 defects again, with three times the random moves, found a lower state at 7 of their 183 stable charges (4%).", "definitions": "Couplings are for H = S·A·I, with the state's whole spin S, and include the sign of the isotope's magnetic moment. The isotropic part a is the contact term. The axial part b is half of the dipolar principal value of largest size, so an axial tensor has a + 2b along its axis and a − b across it. At g = 2, 28.0 MHz splits a line by 1 mT. Vzz is the electric field gradient's principal value of largest size, and η is |Vxx − Vyy|/|Vzz|. In the methods other than HSE06, b and Vzz are from the principal values whose axes lie nearest to HSE06's. An atom's spin is the net spin, in electrons, of all the space that is nearer to it than to any other atom, so a vacancy's is shared among its neighbours. The parts by angular momentum are those within its PAW sphere, which misses much of a diffuse orbital and can take in some of a neighbour's. Places are in Å from the defect's middle. They and the axes are in the Cartesian frame of the primitive cell below. A small v is a vacancy.", "notes": ["A small a of Zr is rough, and wasn't used in finding the point group. The couplings were calculated with VASP's fine grid doubled. "], "structure_in_HSE06": {"in_words": "One Ga lies 0.83 Å from a 7-fold site of Hf, with 4 O at 1.84 to 1.97 Å and 1 N at 1.93 Å. One N lies between the sites, with 2 O at 1.30 to 1.35 Å and 1 Ga at 1.93 Å. A 3-fold site of O is empty, 2.64 Å from the Ga and 2.01 Å from the N. Those two atoms are 1.92 Å apart.", "atoms_as_element_x_y_z_spin": ["Ga -0.35 -1.23 -0.54 0.02", "N 0.08 0.64 -0.73 0.54", "O -0.85 1.37 -1.27 0.26", "O 1.30 0.78 -1.28 0.11", "O -1.60 -1.50 0.78 0.00", "O 0.86 -1.84 -1.83 0.01", "O 1.03 -1.67 0.76 0.00", "O -1.86 -1.47 -1.79 0.00", "Zr -0.67 2.47 2.10 0.00", "Zr 2.21 -0.48 2.05 0.00", "O -2.14 1.24 1.20 0.00", "O 1.37 0.71 3.58 0.00", "O 2.80 1.24 1.19 0.00", "O -1.10 -3.74 -1.21 0.00", "O 0.94 3.22 0.75 0.00"]}, "spin_on_all_atoms_by_element": {"HSE06": {"Ga": 0.02, "Hf": 0.01, "N": 0.54, "O": 0.41, "Zr": 0.01}, "DD-PBE0": {"Ga": 0.02, "Hf": 0.01, "N": 0.53, "O": 0.42, "Zr": 0.02}, "r²SCAN": {"Ga": 0.02, "Hf": 0.01, "N": 0.52, "O": 0.43, "Zr": 0.02}, "PBEsol": {"Ga": 0.03, "Hf": 0.01, "N": 0.48, "O": 0.46, "Zr": 0.03}}, "isotopes": {"⁶⁹Ga": {"I": "3/2", "γ/2π_MHz/T": 10.248, "Q_barn": 0.171, "natural_abundance_percent": 60.108, "tests_on_radicals": {"with s-like spin": {"all_electron_a_in_HSE06_MHz": 1783, "VASP's_error_percent": {"HSE06": -1, "r²SCAN": -3, "PBEsol": 0}}, "with pure p spin": {"all_electron_a_in_HSE06_MHz": -310, "VASP's_error_percent": {"HSE06": 22, "r²SCAN": 31, "PBEsol": 5}}, "VASP's_error_in_b_in_HSE06_percent": -2}}, "¹⁴N": {"I": "1", "γ/2π_MHz/T": 3.078, "Q_barn": 0.02044, "natural_abundance_percent": 99.632, "tests_on_radicals": {"with s-like spin": {"all_electron_a_in_HSE06_MHz": 127, "VASP's_error_percent": {"HSE06": 2, "r²SCAN": 13, "PBEsol": 5}}, "with pure p spin": {"all_electron_a_in_HSE06_MHz": 26.2, "VASP's_error_percent": {"HSE06": 6, "r²SCAN": 67, "PBEsol": 22}}, "VASP's_error_in_b_in_HSE06_percent": 3}}, "¹⁷O": {"I": "5/2", "γ/2π_MHz/T": -5.774, "Q_barn": -0.0256, "natural_abundance_percent": 0.038, "tests_on_radicals": {"with s-like spin": {"all_electron_a_in_HSE06_MHz": -275, "VASP's_error_percent": {"HSE06": 3, "r²SCAN": 15, "PBEsol": 6}}, "with pure p spin": {"all_electron_a_in_HSE06_MHz": -58.8, "VASP's_error_percent": {"HSE06": 5, "r²SCAN": 69, "PBEsol": 19}}, "VASP's_error_in_b_in_HSE06_percent": 2}}, "¹⁷⁷Hf": {"I": "7/2", "γ/2π_MHz/T": 1.728, "Q_barn": 3.37, "natural_abundance_percent": 18.6, "tests_on_radicals": {"with pure d spin": "none", "with s-like spin": {"all_electron_a_in_HSE06_MHz": 511, "VASP's_error_percent": {"HSE06": 10, "r²SCAN": 10, "PBEsol": 12}}, "VASP's_error_in_b_in_HSE06_percent": -7}}, "⁹¹Zr": {"I": "5/2", "γ/2π_MHz/T": -3.975, "Q_barn": -0.176, "natural_abundance_percent": 11.22, "tests_on_radicals": {"with pure d spin": {"all_electron_a_in_HSE06_MHz": 241, "VASP's_error_percent": {"HSE06": 16, "r²SCAN": 58}}, "with s-like spin": {"all_electron_a_in_HSE06_MHz": -255, "VASP's_error_percent": {"HSE06": -12, "r²SCAN": -9, "PBEsol": -10}}, "VASP's_error_in_b_in_HSE06_percent": 0}}}, "about_the_shells": "No symmetry was imposed on the runs. The approximate point group has those of the crystal's operations that keep the nearby atoms within 0.07 Å (0.2 Å in a flexible network, if its bonds match), and the main spins and their couplings within 15%, in HSE06 or on a mesh if one was run. Spins and tensors are averaged over it, since the supercell and its k-point often have less symmetry than the defect. Where they split like nuclei by more than that, the group found is too low. A shell is the nuclei of one element that lie about as far from the defect's middle and whose principal values match within about 5% of the largest, by symmetry or by chance. Its values are their mean, and its place, neighbours and axis are those of one of them. Only the defect's own atoms, those with the most spin and the most strongly coupled are given, and none that lies nearly as close to the defect's image in the next cell. The values are for one frozen structure, whose spin can be gathered on fewer atoms than ESR finds. A real centre that hops or tunnels between like distortions shows their average, and one on another of the host's sites may differ.", "approximate_point_group": "C1", "shells": [{"nucleus": "⁶⁹Ga", "count": 1, "role": "the defect's own", "place_Å": "-0.35 -1.23 -0.54", "from_the_nearest_atom_with_the_most_spin_Å": 1.93, "neighbours": "4 O at 1.84 to 1.97 Å and 1 N at 1.93 Å", "spin_on_each_atom": {"HSE06": 0.023, "DD-PBE0": 0.024, "r²SCAN": 0.023, "PBEsol": 0.026}, "spin_in_its_sphere_in_HSE06": {"s": 0.008, "p": 0.016, "d": 0.008}, "isotropic_a_MHz": {"HSE06": 147, "DD-PBE0": 153, "r²SCAN": 153, "PBEsol": 190}, "axial_b_MHz": {"HSE06": 14.4, "DD-PBE0": 14.6, "r²SCAN": 14.2, "PBEsol": 14.7}, "principal_values_in_HSE06_MHz": [176, 133, 132], "axis_of_b_in_HSE06": "0.16 0.92 -0.35", "quadrupole_coupling_eQVzz/h_MHz": {"HSE06": -33.1, "DD-PBE0": -32.9, "r²SCAN": -32.1, "PBEsol": -31.3}, "η_in_HSE06": 0.64}, {"nucleus": "¹⁴N", "count": 1, "role": "the defect's own and the one with the most spin in HSE06", "place_Å": "0.08 0.64 -0.73", "neighbours": "2 O at 1.30 to 1.35 Å and 1 Ga at 1.93 Å", "spin_on_each_atom": {"HSE06": 0.537, "DD-PBE0": 0.528, "r²SCAN": 0.52, "PBEsol": 0.476}, "spin_in_its_sphere_in_HSE06": {"s": 0.021, "p": 0.382}, "isotropic_a_MHz": {"HSE06": 44.1, "DD-PBE0": 41.2, "r²SCAN": 54.9, "PBEsol": 29.3}, "core's_part_of_a_in_HSE06_MHz": -31.9, "axial_b_MHz": {"HSE06": 32.8, "DD-PBE0": 32.2, "r²SCAN": 32.4, "PBEsol": 28.2}, "principal_values_in_HSE06_MHz": [110, 11.9, 10.6], "axis_of_b_in_HSE06": "0.17 0.64 0.75", "quadrupole_coupling_eQVzz/h_MHz": {"HSE06": 4.6, "DD-PBE0": 4.6, "r²SCAN": 4.66, "PBEsol": 4.51}, "η_in_HSE06": 0.33}, {"nucleus": "¹⁷O", "count": 1, "place_Å": "-0.85 1.37 -1.27", "from_the_nearest_atom_with_the_most_spin_Å": 1.3, "neighbours": "1 N at 1.30 Å, 1 Zr at 2.20 Å and 1 Hf at 2.42 Å", "spin_on_each_atom": {"HSE06": 0.258, "DD-PBE0": 0.259, "r²SCAN": 0.254, "PBEsol": 0.258}, "spin_in_its_sphere_in_HSE06": {"s": 0.005, "p": 0.207}, "isotropic_a_MHz": {"HSE06": -29.3, "DD-PBE0": -26.3, "r²SCAN": -40.1, "PBEsol": -14.1}, "core's_part_of_a_in_HSE06_MHz": 37.6, "axial_b_MHz": {"HSE06": -46.8, "DD-PBE0": -46.6, "r²SCAN": -45.7, "PBEsol": -44.0}, "principal_values_in_HSE06_MHz": [-123, 18.6, 16.4], "axis_of_b_in_HSE06": "0.27 0.70 0.67", "quadrupole_coupling_eQVzz/h_MHz": {"HSE06": -11.4, "DD-PBE0": -11.3, "r²SCAN": -11.3, "PBEsol": -10.6}, "η_in_HSE06": 0.5}, {"nucleus": "¹⁷O", "count": 1, "place_Å": "1.30 0.78 -1.28", "from_the_nearest_atom_with_the_most_spin_Å": 1.35, "neighbours": "1 N at 1.35 Å, 1 Hf at 2.16 Å and 1 Zr at 2.36 Å", "spin_on_each_atom": {"HSE06": 0.111, "DD-PBE0": 0.113, "r²SCAN": 0.116, "PBEsol": 0.122}, "spin_in_its_sphere_in_HSE06": {"s": 0.002, "p": 0.082}, "isotropic_a_MHz": {"HSE06": -9.76, "DD-PBE0": -8.67, "r²SCAN": -16.9, "PBEsol": -3.64}, "core's_part_of_a_in_HSE06_MHz": 15.3, "axial_b_MHz": {"HSE06": -21.3, "DD-PBE0": -21.3, "r²SCAN": -21.8, "PBEsol": -21.2}, "principal_values_in_HSE06_MHz": [-52.3, 12.8, 10.2], "axis_of_b_in_HSE06": "0.17 0.59 0.79", "quadrupole_coupling_eQVzz/h_MHz": {"HSE06": -13.0, "DD-PBE0": -12.9, "r²SCAN": -12.8, "PBEsol": -12.0}, "η_in_HSE06": 0.54}, {"nucleus": "¹⁷⁷Hf", "count": 1, "place_Å": "2.45 2.43 -0.51", "from_the_nearest_atom_with_the_most_spin_Å": 2.98, "neighbours": "7 O at 2.09 to 2.27 Å", "spin_on_each_atom": {"HSE06": 0.006, "DD-PBE0": 0.006, "r²SCAN": 0.007, "PBEsol": 0.008}, "spin_in_its_sphere_in_HSE06": {"p": 0.001, "d": 0.005}, "isotropic_a_MHz": {"HSE06": 20.0, "DD-PBE0": 20.7, "r²SCAN": 22.1, "PBEsol": 23.4}, "axial_b_MHz": {"HSE06": 1.82, "DD-PBE0": 1.89, "r²SCAN": 1.89, "PBEsol": 2.26}, "principal_values_in_HSE06_MHz": [23.6, 18.2, 18.1], "axis_of_b_in_HSE06": "0.56 0.78 0.27"}, {"nucleus": "⁹¹Zr", "count": 1, "place_Å": "2.07 -0.45 -3.15", "from_the_nearest_atom_with_the_most_spin_Å": 3.31, "neighbours": "7 O at 2.03 to 2.36 Å", "spin_on_each_atom": {"HSE06": 0.01, "DD-PBE0": 0.011, "r²SCAN": 0.011, "PBEsol": 0.014}, "spin_in_its_sphere_in_HSE06": {"s": 0.002, "p": 0.001, "d": 0.006}, "isotropic_a_MHz": {"HSE06": -12.4, "DD-PBE0": -12.6, "r²SCAN": -12.6, "PBEsol": -14.4}, "axial_b_MHz": {"HSE06": -1.93, "DD-PBE0": -1.98, "r²SCAN": -1.99, "PBEsol": -2.22}, "principal_values_in_HSE06_MHz": [-16.3, -10.6, -10.3], "axis_of_b_in_HSE06": "-0.29 0.61 0.74", "quadrupole_coupling_eQVzz/h_MHz": {"HSE06": -51.0, "DD-PBE0": -51.0, "r²SCAN": -50.5, "PBEsol": -50.5}, "η_in_HSE06": 0.21}, {"nucleus": "¹⁷O", "count": 1, "place_Å": "0.86 -1.84 -1.83", "from_the_nearest_atom_with_the_most_spin_Å": 2.83, "neighbours": "1 Ga at 1.88 Å, 2 Zr at 2.17 to 2.27 Å and 1 Hf at 2.25 Å", "spin_on_each_atom": {"HSE06": 0.011, "DD-PBE0": 0.012, "r²SCAN": 0.013, "PBEsol": 0.014}, "spin_in_its_sphere_in_HSE06": {"p": 0.009}, "isotropic_a_MHz": {"HSE06": -2.45, "DD-PBE0": -2.44, "r²SCAN": -3.18, "PBEsol": -2.57}, "core's_part_of_a_in_HSE06_MHz": 1.56, "axial_b_MHz": {"HSE06": -2.15, "DD-PBE0": -2.18, "r²SCAN": -2.38, "PBEsol": -2.41}, "principal_values_in_HSE06_MHz": [-6.75, -0.38, -0.23], "axis_of_b_in_HSE06": "-0.59 0.70 0.39", "quadrupole_coupling_eQVzz/h_MHz": {"HSE06": -2.22, "DD-PBE0": -2.23, "r²SCAN": -2.21, "PBEsol": -2.21}, "η_in_HSE06": 0.5}, {"nucleus": "¹⁷O", "count": 1, "place_Å": "-2.29 1.30 -3.78", "from_the_nearest_atom_with_the_most_spin_Å": 3.92, "neighbours": "2 Zr at 2.05 to 2.17 Å and 1 Hf at 2.12 Å", "spin_on_each_atom": {"HSE06": 0.005, "DD-PBE0": 0.005, "r²SCAN": 0.006, "PBEsol": 0.007}, "spin_in_its_sphere_in_HSE06": {"p": 0.004}, "isotropic_a_MHz": {"HSE06": -1.74, "DD-PBE0": -1.75, "r²SCAN": -2.32, "PBEsol": -1.85}, "core's_part_of_a_in_HSE06_MHz": 0.62, "axial_b_MHz": {"HSE06": -0.98, "DD-PBE0": -1.02, "r²SCAN": -1.13, "PBEsol": -1.23}, "principal_values_in_HSE06_MHz": [-3.7, -0.77, -0.75], "axis_of_b_in_HSE06": "0.50 -0.10 0.86", "quadrupole_coupling_eQVzz/h_MHz": {"HSE06": 2.14, "DD-PBE0": 2.09, "r²SCAN": 1.98, "PBEsol": 1.86}, "η_in_HSE06": 0.41}], "agreement_between_methods": {"about": "Each is against HSE06. The overlap is 1 − Σ|s − s′|/Σ(|s| + |s′|) over all atoms, and is 1 where their spins are the same. The counts and the mean are over the shells above that have a principal value of 5 MHz or more in HSE06, and the mean is of the changes' sizes, in the principal value whose axis lies nearest to that of HSE06's largest. DD-PBE0 has nearly HSE06's share of exact exchange in this host, so their agreement is little test.", "DD-PBE0": {"overlap_of_the_atoms'_spins": 0.99, "shells_with_the_same_sign_of_a": "7 of 7", "same_strongest_shell": true, "mean_change_in_the_largest_principal_value_percent": 3}, "r²SCAN": {"overlap_of_the_atoms'_spins": 0.98, "shells_with_the_same_sign_of_a": "7 of 7", "same_strongest_shell": true, "mean_change_in_the_largest_principal_value_percent": 9}, "PBEsol": {"overlap_of_the_atoms'_spins": 0.94, "shells_with_the_same_sign_of_a": "7 of 7", "same_strongest_shell": true, "mean_change_in_the_largest_principal_value_percent": 17}}, "host_crystal": {"space_group": "Pc", "primitive_cell_Å": ["0.0000 5.0511 0.0000", "-0.0077 0.0000 5.0781", "5.2654 0.0000 -0.0080"], "supercell_matrix": [[-2, 1, -1], [1, -2, -1], [-1, -2, 1]], "nearest_image_Å": 12.5}, "run_times": ["a rough start in PBEsol or PBEsol+U, an HSE06 relaxation, and the couplings in HSE06 and then in the three other methods, in VASP (144 atoms): 12,618 s on 16 vCPUs (AMD EPYC)."]}